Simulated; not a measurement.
{"formula": "Li2SrHfCl8", "space_group": "P-1", "property": "relaxed structure and formation energy", "method": {"name": "r²SCAN+rVV10", "program": "dft"}, "notes": ["The values with spin–orbit coupling rest on a further run, with no atom moved. All the others leave it out.", "The hull is built from a list of measured and predicted phases of these elements, in the same method. Most of those were relaxed by a learned potential and then loosely by DFT, which in a few left the potential's cell as it was.", "In our tests the cohesive energies of 22 transition metals missed by 0.4 eV per atom on average, and a compound carries its elements' errors in proportion.", "A label such as Cl1 counts that element's sites, in the structure's order.", "The formation energy is relative to bcc Li, fcc Sr (ferromagnetic in r²SCAN+rVV10, unlike the real metal; the moments lower that metal by about 8 meV per Sr atom), hcp Hf and Cl₂ molecules.", "Our list of phases has no other structure of this formula, so none was compared.", "The gap of a halide in r²SCAN+rVV10 is typically 25 to 35% too narrow, by our tests."], "structure": {"cell": {"a": 6.265, "b": 6.482, "c": 8.243, "alpha": 69.81, "beta": 89.68, "gamma": 80.14}, "sites": [["Li", "2i", 0.4675, 0.347, 0.1855], ["Sr", "1a", 0, 0, 0], ["Hf", "1b", 0, 0, 0.5], ["Cl", "2i", 0.1306, 0.2206, 0.6529], ["Cl", "2i", 0.0973, 0.2607, 0.2172], ["Cl", "2i", 0.3558, 0.7666, 0.5371], ["Cl", "2i", 0.4194, 0.733, 0.0598]], "relaxed_in": "r²SCAN+rVV10", "before_relaxation": {"source": "a calculated one from the Alexandria database", "space_group": "P-1", "cell": {"a": 6.508, "b": 6.976, "c": 8.388, "alpha": 70.42, "beta": 88.67, "gamma": 79.94}, "sites": [["Li", "2i", 0.4695, 0.3577, 0.1838], ["Sr", "1a", 0, 0, 0], ["Hf", "1b", 0, 0, 0.5], ["Cl", "2i", 0.13, 0.2011, 0.6538], ["Cl", "2i", 0.1312, 0.2176, 0.2268], ["Cl", "2i", 0.3321, 0.7605, 0.5542], ["Cl", "2i", 0.3885, 0.7207, 0.0527]]}}, "values": {"formation_energy_eV_per_atom": -2.304, "energy_above_hull_meV_per_atom": 65, "cohesive_energy_eV_per_atom": 4.17, "band_gap_eV": 4.03, "gap_is_direct": false, "least_direct_gap_eV": 4.19, "density_g_per_cm3": 3.03, "volume_Å3_per_atom": 25.75, "magnetic_order": "none", "formation_energy_with_spin_orbit_eV_per_atom": -2.303, "band_gap_with_spin_orbit_eV": 3.99, "least_direct_gap_with_spin_orbit_eV": 4.14, "dimensions_of_bonding": 3, "is_polar": false, "nearest_neighbours_Å": {"Li–Cl": 2.32, "Hf–Cl": 2.43, "Sr–Cl": 2.83}, "neighbours": {"Li": "4 Cl at 2.32 to 2.47 Å [LiCl₄, with angles of 97 to 130°]", "Sr": "6 Cl (2 at 2.83, 2 at 2.91 and 2 at 2.98 Å) [SrCl₆ octahedron, angles 72 to 108°]", "Hf": "6 Cl (2 at 2.43, 2 at 2.44 and 2 at 2.51 Å) [HfCl₆ octahedron]", "Cl1": "1 Hf at 2.44 Å and 1 Sr at 2.91 Å", "Cl2": "1 Li at 2.47 Å, 1 Hf at 2.51 Å and 1 Sr at 2.98 Å", "Cl3": "1 Li at 2.36 Å and 1 Hf at 2.43 Å", "Cl4": "2 Li at 2.32 and 2.33 Å (83° apart) and 1 Sr at 2.83 Å"}, "shortest_distances_of_other_pairs_Å": {"Li–Li": 3.09}, "lowest_mixture_of_other_formulas": [{"formula": "Li2HfCl6", "space_group": "P-31c", "share_of_atoms": 0.75, "formation_energy_eV_per_atom": -2.18, "structure_is_by_analogy": true}, {"formula": "SrCl2", "space_group": "Pnma", "share_of_atoms": 0.25, "formation_energy_eV_per_atom": -2.932, "structure_is_by_analogy": true}], "energy_above_that_mixture_meV_per_atom": 65}, "notes_on_the_results": {"notes": ["DFT reaches this structure both by itself and after a learned potential has taken the relaxation's first steps. No distortion of lower symmetry was looked for, except any that an order of spins or orbitals brings, so the crystal may be unstable against one.", "Through its 4 Cl, Li shares an edge with 1 Li, and corners with 3 Sr and 2 Hf. Through its 6 Cl, Sr shares edges with 2 Hf, and corners with 6 Li. Through its 6 Cl, Hf shares edges with 2 Sr, and corners with 4 Li.", "The SrCl₂ in the mixture lies 9 meV per atom below a measured form, which is in space group Fm-3m (COD 1541509).", "No moments survive from a start with parallel spins.", "The band gap is indirect, from Γ to the zone-boundary point k = (0, 0.5, 0). The least direct gap lies at Γ. Here k is in the reciprocal axes of the conventional cell."], "on_the_method": {"known_error": "On compounds with a large volume per atom in our tests, it missed measured formation enthalpies by 0.06 eV per atom and volumes by 1.7% on average. Its competing phases and elements may have used any of our builds. Put on one zero, their energies agreed within 0.13 meV per atom in nine of ten, but about one magnetic run in fifty ended in another state."}}, "run_times": {"relaxation_and_ground_state": ["The learned potential PET-MAD, first guess at the structure, which DFT may not use (12 atoms): 8 s on 4 vCPUs (AMD EPYC).", "r²SCAN+rVV10 single point, 3 runs (12 atoms): from 13 s (36 k-points, spin-polarised) to 14 s (144 k-points) on 16 vCPUs (Intel Xeon), summing to 41 s.", "r²SCAN+rVV10 single point (12 atoms, 24 k-points): 21 s on 4 vCPUs (Intel Xeon).", "r²SCAN+rVV10 relaxation, 3 runs (12 atoms): from 6 s (24 k-points, 2 steps) to 13 s (18 k-points, 6 steps) on 16 vCPUs (Intel Xeon), summing to 29 s.", "r²SCAN+rVV10 single point with band energies, 2 runs (12 atoms, 40 k-points): 5 s (bands at 29 k-points) and 26 s (bands at 100 k-points) on 16 vCPUs.", "r²SCAN+rVV10+SOC single point with band energies (12 atoms, 24 k-points, bands at 12 k-points): 19 s on 16 vCPUs (Intel Xeon).", "Together these used 34 vCPU-minutes."]}}